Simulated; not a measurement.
{"formula": "Y3Cu2Ga7", "space_group": "Cmmm", "property": "electric field gradients and quadrupole couplings", "method": {"name": "r²SCAN", "program": "dft", "known_error": "In our tests on 74 crystals, 83 quadrupole couplings of various elements lay typically 10% from the measured ones, and within 25% four times in five, though small ones can be far off."}, "notes": ["The gradients are for atoms at rest. Vzz is the tensor's principal value of largest size. A coupling is the size of eQVzz/h, for the isotope's tabulated quadrupole moment Q (Stone, IAEA, INDC(NDS)-0833, 2021). A site's number counts its element's sites in the structure's order."], "caution": "Some of these results are doubtful; see the notes after them.", "values": {"sites": {"Y1": {"Vzz_1e21_V_per_m2": 1.99, "asymmetry": 0.01}, "Y2": {"Vzz_1e21_V_per_m2": -0.88, "asymmetry": 0.35}, "Cu": {"Vzz_1e21_V_per_m2": -1.29, "asymmetry": 0.55, "Vzz_axis": "along b (towards a neighbouring Ga)", "isotope": "63Cu", "quadrupole_coupling_size_MHz": 6.87, "highest_NQR_line_MHz": 3.6}, "Ga1": {"Vzz_1e21_V_per_m2": 5.86, "asymmetry": 0.02, "isotope": "69Ga", "quadrupole_coupling_size_MHz": 24.2, "highest_NQR_line_MHz": 12.1}, "Ga2": {"Vzz_1e21_V_per_m2": -1.9, "asymmetry": 0.04, "isotope": "69Ga", "quadrupole_coupling_size_MHz": 7.86, "highest_NQR_line_MHz": 3.93}, "Ga3": {"Vzz_1e21_V_per_m2": 8.17, "asymmetry": 0.03, "isotope": "69Ga", "quadrupole_coupling_size_MHz": 33.8, "highest_NQR_line_MHz": 16.9}, "Ga4": {"Vzz_1e21_V_per_m2": 8.38, "asymmetry": 0.0, "isotope": "69Ga", "quadrupole_coupling_size_MHz": 34.7, "highest_NQR_line_MHz": 17.3}}}, "structure": {"cell": {"a": 4.132, "b": 26.047, "c": 4.139}, "sites": [["Y", "2a", 0, 0, 0], ["Y", "4j", 0, 0.3161, 0.5], ["Cu", "4i", 0, 0.1332, 0], ["Ga", "2c", 0.5, 0, 0.5], ["Ga", "4i", 0, 0.2242, 0], ["Ga", "4i", 0, 0.4151, 0], ["Ga", "4j", 0, 0.0849, 0.5]], "relaxed_in": "r²SCAN", "starting_structure": "a calculated one from the Alexandria database"}, "ground_state": {"method": "r²SCAN", "program": "dft", "energy_above_hull_meV_per_atom": 47, "magnetic_order": "none"}, "notes_on_the_results": {"notes": ["At Cu, a coarser mesh of k-points changes the gradient by 8%.", "By Löwdin's projections, Cu's d orbitals hold 9.66 electrons, and dxy + dx²−y² − (dxz + dyz)/2 − dz² is 0.00, with z along the axis of Vzz. These counts move charge from anions to cations, so they compare only between sites with like neighbours, and to about 0.03 electron. A positive imbalance makes Vzz more positive, but uneven p orbitals, which aren't counted, often outweigh it.", "At Y1, Y2, Ga1, Ga2, Ga3 and Ga4, a coarser mesh of k-points may change the gradient by up to a quarter, or by 0.04 × 10²¹ V/m² where it is small.", "The remaining notes are on the crystal's structure and ground state.", "Learned potentials relaxed some other structures of this formula and put them higher, and DFT didn't calculate them, so one may still be lower."]}, "run_times": {"this_property": ["r²SCAN single point with electric field gradients, 2 runs (12 atoms): 16 s (480 k-points) and 23 s (960 k-points) on 16 vCPUs (AMD EPYC).", "r²SCAN single point (12 atoms, 384 k-points): 60 s on 16 vCPUs (AMD EPYC).", "Together these used 26 vCPU-minutes."]}}